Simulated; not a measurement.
{"series": "A free film of a compound in the phase monoclinic (P2₁/c) with (-111) faces, 6 layers of cations thick, at its crystal's own lattice, bare, doped with 1 × (2 Nd for the host's cation and 1 O vacancy) in the cell", "what_changes": "the compound", "about": "These values are gathered from the members' own records, and the series may have further members that aren't given here. A pair of members is compared in the methods that have both. The methods disagree on it if two put it in opposite orders, each by more than any stated margin, and it's otherwise too close to tell if one is within that margin. Signs are counted likewise. A percentage is null where the mean size is within the margin. Agreement between methods doesn't show that they're right.", "quantities": [{"quantity": "the segregation energy from the middle to the top layer, in eV for each atom of the first-named dopant", "methods_and_checks": ["Single points, in VASP unless another code is named, on r²SCAN+rVV10 structures that the learned potential PET-MAD searched, at 0 K with static nuclei. One-shot HSE06 is HSE06's energy and levels on r²SCAN+rVV10's orbitals, without self-consistency. Each member is in the lowest form that was found to keep its phase and its dopants' depth, and their sites in those needn't be alike. r²SCAN+rVV10's segregation energies, against 4 estimated from annealed surfaces (Y in ZrO2 and Al2O3, Ca in MgO and Mg in Al2O3): 143% off on average (our mark is 50%), and 3 are too large in size; 4 of 4 have the right sign. This missed our marks. Their trends across dopants, and the solution energies, are unchecked. A search with twice the effort, from another seed, found a lower form, by over 0.05 eV a cell, in 3 of 35 of the dopants' depths that keep their phase. The largest gain was 1.05 eV a cell, or 70% of their mean solution energy."], "members": [{"member": "HfO2", "note": "Its record lists doubts. With the dopants in the second layer, the O vacancy has ended at or partly at the top face, so the values there include its own segregation.", "r²SCAN+rVV10": -1.491, "r²SCAN": -1.468, "PBEsol": -1.381, "LDA": -1.407, "one-shot HSE06": -1.425}, {"member": "ZrO2", "note": "Its record lists doubts. With the dopants in the second layer, the O vacancy has ended at or partly at the top face, so the values there include its own segregation.", "r²SCAN+rVV10": -1.2, "r²SCAN": -1.194, "PBEsol": -1.153, "LDA": -1.172, "one-shot HSE06": -1.208}, {"member": "Hf0.5Zr0.5O2", "note": "Its record lists doubts. With the dopants in the second layer, the O vacancy has ended at or partly at the top face, so the values there include its own segregation.", "r²SCAN+rVV10": -1.334, "r²SCAN": -1.311, "PBEsol": -1.257, "LDA": -1.29, "one-shot HSE06": -1.3}], "agreement": {"margin": 0.03, "all methods": {"on_each_member's_sign": {"agree": 3, "disagree": 0}, "on_each_pair's_order": {"agree": 3, "disagree": 0}}, "r²SCAN against r²SCAN+rVV10": {"on_each_member's_sign": {"agree": 3, "disagree": 0}, "on_each_pair's_order": {"agree": 3, "disagree": 0}, "mean_difference": 0.0173, "mean_absolute_difference_as_percent_of_the_mean_size": 1.3, "mean_absolute_difference_in_changes_between_members_as_percent_of_their_mean_size": 5.8}, "PBEsol against r²SCAN+rVV10": {"on_each_member's_sign": {"agree": 3, "disagree": 0}, "on_each_pair's_order": {"agree": 3, "disagree": 0}, "mean_difference": 0.078, "mean_absolute_difference_as_percent_of_the_mean_size": 5.8, "mean_absolute_difference_in_changes_between_members_as_percent_of_their_mean_size": 21.6}, "LDA against r²SCAN+rVV10": {"on_each_member's_sign": {"agree": 3, "disagree": 0}, "on_each_pair's_order": {"agree": 3, "disagree": 0}, "mean_difference": 0.052, "mean_absolute_difference_as_percent_of_the_mean_size": 3.9, "mean_absolute_difference_in_changes_between_members_as_percent_of_their_mean_size": 19.2}, "one-shot HSE06 against r²SCAN+rVV10": {"on_each_member's_sign": {"agree": 3, "disagree": 0}, "on_each_pair's_order": {"agree": 3, "disagree": 0}, "mean_difference": 0.0307, "mean_absolute_difference_as_percent_of_the_mean_size": 2.7, "mean_absolute_difference_in_changes_between_members_as_percent_of_their_mean_size": 25.4}}}, {"quantity": "the segregation energy from the middle to the second layer, in eV for each atom of the first-named dopant", "methods_and_checks": ["Single points, in VASP unless another code is named, on r²SCAN+rVV10 structures that the learned potential PET-MAD searched, at 0 K with static nuclei. One-shot HSE06 is HSE06's energy and levels on r²SCAN+rVV10's orbitals, without self-consistency. Each member is in the lowest form that was found to keep its phase and its dopants' depth, and their sites in those needn't be alike. r²SCAN+rVV10's segregation energies, against 4 estimated from annealed surfaces (Y in ZrO2 and Al2O3, Ca in MgO and Mg in Al2O3): 143% off on average (our mark is 50%), and 3 are too large in size; 4 of 4 have the right sign. This missed our marks. Their trends across dopants, and the solution energies, are unchecked. A search with twice the effort, from another seed, found a lower form, by over 0.05 eV a cell, in 3 of 35 of the dopants' depths that keep their phase. The largest gain was 1.05 eV a cell, or 70% of their mean solution energy."], "members": [{"member": "HfO2", "note": "Its record lists doubts. With the dopants in the second layer, the O vacancy has ended at or partly at the top face, so the values there include its own segregation.", "r²SCAN+rVV10": -0.47, "r²SCAN": -0.419, "PBEsol": -0.439, "LDA": -0.536, "one-shot HSE06": -0.426}, {"member": "ZrO2", "note": "Its record lists doubts. With the dopants in the second layer, the O vacancy has ended at or partly at the top face, so the values there include its own segregation.", "r²SCAN+rVV10": -0.456, "r²SCAN": -0.416, "PBEsol": -0.445, "LDA": -0.528, "one-shot HSE06": -0.444}, {"member": "Hf0.5Zr0.5O2", "note": "Its record lists doubts. With the dopants in the second layer, the O vacancy has ended at or partly at the top face, so the values there include its own segregation.", "r²SCAN+rVV10": -0.462, "r²SCAN": -0.412, "PBEsol": -0.447, "LDA": -0.554, "one-shot HSE06": -0.436}], "agreement": {"margin": 0.03, "all methods": {"on_each_member's_sign": {"agree": 3, "disagree": 0}, "on_each_pair's_order": {"agree": 0, "disagree": 0, "too_close_to_tell": 3}}, "r²SCAN against r²SCAN+rVV10": {"on_each_member's_sign": {"agree": 3, "disagree": 0}, "on_each_pair's_order": {"agree": 0, "disagree": 0, "too_close_to_tell": 3}, "mean_difference": 0.047, "mean_absolute_difference_as_percent_of_the_mean_size": 10.2, "mean_absolute_difference_in_changes_between_members_as_percent_of_their_mean_size": null}, "PBEsol against r²SCAN+rVV10": {"on_each_member's_sign": {"agree": 3, "disagree": 0}, "on_each_pair's_order": {"agree": 0, "disagree": 0, "too_close_to_tell": 3}, "mean_difference": 0.019, "mean_absolute_difference_as_percent_of_the_mean_size": 4.1, "mean_absolute_difference_in_changes_between_members_as_percent_of_their_mean_size": null}, "LDA against r²SCAN+rVV10": {"on_each_member's_sign": {"agree": 3, "disagree": 0}, "on_each_pair's_order": {"agree": 0, "disagree": 0, "too_close_to_tell": 3}, "mean_difference": -0.0767, "mean_absolute_difference_as_percent_of_the_mean_size": 16.6, "mean_absolute_difference_in_changes_between_members_as_percent_of_their_mean_size": null}, "one-shot HSE06 against r²SCAN+rVV10": {"on_each_member's_sign": {"agree": 3, "disagree": 0}, "on_each_pair's_order": {"agree": 0, "disagree": 0, "too_close_to_tell": 3}, "mean_difference": 0.0273, "mean_absolute_difference_as_percent_of_the_mean_size": 5.9, "mean_absolute_difference_in_changes_between_members_as_percent_of_their_mean_size": null}}}, {"quantity": "the segregation energy from the second to the top layer, in eV for each atom of the first-named dopant", "methods_and_checks": ["Single points, in VASP unless another code is named, on r²SCAN+rVV10 structures that the learned potential PET-MAD searched, at 0 K with static nuclei. One-shot HSE06 is HSE06's energy and levels on r²SCAN+rVV10's orbitals, without self-consistency. Each member is in the lowest form that was found to keep its phase and its dopants' depth, and their sites in those needn't be alike. r²SCAN+rVV10's segregation energies, against 4 estimated from annealed surfaces (Y in ZrO2 and Al2O3, Ca in MgO and Mg in Al2O3): 143% off on average (our mark is 50%), and 3 are too large in size; 4 of 4 have the right sign. This missed our marks. Their trends across dopants, and the solution energies, are unchecked. A search with twice the effort, from another seed, found a lower form, by over 0.05 eV a cell, in 3 of 35 of the dopants' depths that keep their phase. The largest gain was 1.05 eV a cell, or 70% of their mean solution energy."], "members": [{"member": "HfO2", "note": "Its record lists doubts. With the dopants in the second layer, the O vacancy has ended at or partly at the top face, so the values there include its own segregation.", "r²SCAN+rVV10": -1.02, "r²SCAN": -1.049, "PBEsol": -0.942, "LDA": -0.871, "one-shot HSE06": -0.998}, {"member": "ZrO2", "note": "Its record lists doubts. With the dopants in the second layer, the O vacancy has ended at or partly at the top face, so the values there include its own segregation.", "r²SCAN+rVV10": -0.744, "r²SCAN": -0.778, "PBEsol": -0.708, "LDA": -0.644, "one-shot HSE06": -0.765}, {"member": "Hf0.5Zr0.5O2", "note": "Its record lists doubts. With the dopants in the second layer, the O vacancy has ended at or partly at the top face, so the values there include its own segregation.", "r²SCAN+rVV10": -0.871, "r²SCAN": -0.899, "PBEsol": -0.81, "LDA": -0.736, "one-shot HSE06": -0.864}], "agreement": {"margin": 0.03, "all methods": {"on_each_member's_sign": {"agree": 3, "disagree": 0}, "on_each_pair's_order": {"agree": 3, "disagree": 0}}, "r²SCAN against r²SCAN+rVV10": {"on_each_member's_sign": {"agree": 3, "disagree": 0}, "on_each_pair's_order": {"agree": 3, "disagree": 0}, "mean_difference": -0.0303, "mean_absolute_difference_as_percent_of_the_mean_size": 3.5, "mean_absolute_difference_in_changes_between_members_as_percent_of_their_mean_size": 2.2}, "PBEsol against r²SCAN+rVV10": {"on_each_member's_sign": {"agree": 3, "disagree": 0}, "on_each_pair's_order": {"agree": 3, "disagree": 0}, "mean_difference": 0.0583, "mean_absolute_difference_as_percent_of_the_mean_size": 6.6, "mean_absolute_difference_in_changes_between_members_as_percent_of_their_mean_size": 15.2}, "LDA against r²SCAN+rVV10": {"on_each_member's_sign": {"agree": 3, "disagree": 0}, "on_each_pair's_order": {"agree": 3, "disagree": 0}, "mean_difference": 0.128, "mean_absolute_difference_as_percent_of_the_mean_size": 14.6, "mean_absolute_difference_in_changes_between_members_as_percent_of_their_mean_size": 17.8}, "one-shot HSE06 against r²SCAN+rVV10": {"on_each_member's_sign": {"agree": 3, "disagree": 0}, "on_each_pair's_order": {"agree": 3, "disagree": 0}, "mean_difference": 0.00267, "mean_absolute_difference_as_percent_of_the_mean_size": 1.9, "mean_absolute_difference_in_changes_between_members_as_percent_of_their_mean_size": 15.6}}}, {"quantity": "the solution energy in the middle, against the dopants' and the host's own compounds, in eV for each atom of the first-named dopant", "methods_and_checks": ["Single points, in VASP unless another code is named, on r²SCAN+rVV10 structures that the learned potential PET-MAD searched, at 0 K with static nuclei. One-shot HSE06 is HSE06's energy and levels on r²SCAN+rVV10's orbitals, without self-consistency. Each member is in the lowest form that was found to keep its phase and its dopants' depth, and their sites in those needn't be alike. r²SCAN+rVV10's segregation energies, against 4 estimated from annealed surfaces (Y in ZrO2 and Al2O3, Ca in MgO and Mg in Al2O3): 143% off on average (our mark is 50%), and 3 are too large in size; 4 of 4 have the right sign. This missed our marks. Their trends across dopants, and the solution energies, are unchecked. A search with twice the effort, from another seed, found a lower form, by over 0.05 eV a cell, in 3 of 35 of the dopants' depths that keep their phase. The largest gain was 1.05 eV a cell, or 70% of their mean solution energy."], "members": [{"member": "HfO2", "note": "Its record lists doubts. With the dopants in the second layer, the O vacancy has ended at or partly at the top face, so the values there include its own segregation.", "r²SCAN+rVV10": 0.99, "r²SCAN": 0.983, "PBEsol": 0.898, "LDA": 0.841, "one-shot HSE06": 0.871}, {"member": "ZrO2", "note": "Its record lists doubts. With the dopants in the second layer, the O vacancy has ended at or partly at the top face, so the values there include its own segregation.", "r²SCAN+rVV10": 0.773, "r²SCAN": 0.771, "PBEsol": 0.697, "LDA": 0.646, "one-shot HSE06": 0.682}, {"member": "Hf0.5Zr0.5O2", "note": "Its record lists doubts. With the dopants in the second layer, the O vacancy has ended at or partly at the top face, so the values there include its own segregation.", "r²SCAN+rVV10": 0.865, "r²SCAN": 0.858, "PBEsol": 0.781, "LDA": 0.739, "one-shot HSE06": 0.763}], "agreement": {"margin": 0.03, "all methods": {"on_each_member's_sign": {"agree": 3, "disagree": 0}, "on_each_pair's_order": {"agree": 3, "disagree": 0}}, "r²SCAN against r²SCAN+rVV10": {"on_each_member's_sign": {"agree": 3, "disagree": 0}, "on_each_pair's_order": {"agree": 3, "disagree": 0}, "mean_difference": -0.00533, "mean_absolute_difference_as_percent_of_the_mean_size": 0.6, "mean_absolute_difference_in_changes_between_members_as_percent_of_their_mean_size": 2.3}, "PBEsol against r²SCAN+rVV10": {"on_each_member's_sign": {"agree": 3, "disagree": 0}, "on_each_pair's_order": {"agree": 3, "disagree": 0}, "mean_difference": -0.084, "mean_absolute_difference_as_percent_of_the_mean_size": 9.6, "mean_absolute_difference_in_changes_between_members_as_percent_of_their_mean_size": 7.4}, "LDA against r²SCAN+rVV10": {"on_each_member's_sign": {"agree": 3, "disagree": 0}, "on_each_pair's_order": {"agree": 3, "disagree": 0}, "mean_difference": -0.134, "mean_absolute_difference_as_percent_of_the_mean_size": 15.3, "mean_absolute_difference_in_changes_between_members_as_percent_of_their_mean_size": 10.6}, "one-shot HSE06 against r²SCAN+rVV10": {"on_each_member's_sign": {"agree": 3, "disagree": 0}, "on_each_pair's_order": {"agree": 3, "disagree": 0}, "mean_difference": -0.104, "mean_absolute_difference_as_percent_of_the_mean_size": 11.9, "mean_absolute_difference_in_changes_between_members_as_percent_of_their_mean_size": 12.9}}}, {"quantity": "the solution energy in the top layer, against the dopants' and the host's own compounds, in eV for each atom of the first-named dopant", "methods_and_checks": ["Single points, in VASP unless another code is named, on r²SCAN+rVV10 structures that the learned potential PET-MAD searched, at 0 K with static nuclei. One-shot HSE06 is HSE06's energy and levels on r²SCAN+rVV10's orbitals, without self-consistency. Each member is in the lowest form that was found to keep its phase and its dopants' depth, and their sites in those needn't be alike. r²SCAN+rVV10's segregation energies, against 4 estimated from annealed surfaces (Y in ZrO2 and Al2O3, Ca in MgO and Mg in Al2O3): 143% off on average (our mark is 50%), and 3 are too large in size; 4 of 4 have the right sign. This missed our marks. Their trends across dopants, and the solution energies, are unchecked. A search with twice the effort, from another seed, found a lower form, by over 0.05 eV a cell, in 3 of 35 of the dopants' depths that keep their phase. The largest gain was 1.05 eV a cell, or 70% of their mean solution energy."], "members": [{"member": "HfO2", "note": "Its record lists doubts. With the dopants in the second layer, the O vacancy has ended at or partly at the top face, so the values there include its own segregation.", "r²SCAN+rVV10": -0.501, "r²SCAN": -0.485, "PBEsol": -0.483, "LDA": -0.565, "one-shot HSE06": -0.554}, {"member": "ZrO2", "note": "Its record lists doubts. With the dopants in the second layer, the O vacancy has ended at or partly at the top face, so the values there include its own segregation.", "r²SCAN+rVV10": -0.428, "r²SCAN": -0.423, "PBEsol": -0.455, "LDA": -0.525, "one-shot HSE06": -0.526}, {"member": "Hf0.5Zr0.5O2", "note": "Its record lists doubts. With the dopants in the second layer, the O vacancy has ended at or partly at the top face, so the values there include its own segregation.", "r²SCAN+rVV10": -0.469, "r²SCAN": -0.453, "PBEsol": -0.476, "LDA": -0.551, "one-shot HSE06": -0.537}], "agreement": {"margin": 0.03, "all methods": {"on_each_member's_sign": {"agree": 3, "disagree": 0}, "on_each_pair's_order": {"agree": 0, "disagree": 0, "too_close_to_tell": 3}}, "r²SCAN against r²SCAN+rVV10": {"on_each_member's_sign": {"agree": 3, "disagree": 0}, "on_each_pair's_order": {"agree": 2, "disagree": 0, "too_close_to_tell": 1}, "mean_difference": 0.0123, "mean_absolute_difference_as_percent_of_the_mean_size": 2.6, "mean_absolute_difference_in_changes_between_members_as_percent_of_their_mean_size": 15.1}, "PBEsol against r²SCAN+rVV10": {"on_each_member's_sign": {"agree": 3, "disagree": 0}, "on_each_pair's_order": {"agree": 0, "disagree": 0, "too_close_to_tell": 3}, "mean_difference": -0.00533, "mean_absolute_difference_as_percent_of_the_mean_size": 3.7, "mean_absolute_difference_in_changes_between_members_as_percent_of_their_mean_size": 61.6}, "LDA against r²SCAN+rVV10": {"on_each_member's_sign": {"agree": 3, "disagree": 0}, "on_each_pair's_order": {"agree": 1, "disagree": 0, "too_close_to_tell": 2}, "mean_difference": -0.081, "mean_absolute_difference_as_percent_of_the_mean_size": 17.4, "mean_absolute_difference_in_changes_between_members_as_percent_of_their_mean_size": 45.2}, "one-shot HSE06 against r²SCAN+rVV10": {"on_each_member's_sign": {"agree": 3, "disagree": 0}, "on_each_pair's_order": {"agree": 0, "disagree": 0, "too_close_to_tell": 3}, "mean_difference": -0.073, "mean_absolute_difference_as_percent_of_the_mean_size": 15.7, "mean_absolute_difference_in_changes_between_members_as_percent_of_their_mean_size": 61.6}}}, {"quantity": "the change in the top's vacuum level over the bottom's, with the dopants in the top layer, in eV", "methods_and_checks": ["Single points, in VASP unless another code is named, on r²SCAN+rVV10 structures that the learned potential PET-MAD searched, at 0 K with static nuclei. One-shot HSE06 is HSE06's energy and levels on r²SCAN+rVV10's orbitals, without self-consistency. Each member is in the lowest form that was found to keep its phase and its dopants' depth, and their sites in those needn't be alike. It hasn't been checked against measurements. A search with twice the effort, from another seed, found a lower form, by over 0.05 eV a cell, in 3 of 35 of the dopants' depths that keep their phase. The largest gain was 1.05 eV a cell, or 70% of their mean solution energy. A doped film often has several nearly tied forms, and which is lowest can change the vacuum's step by 1 eV, or as much as its whole size."], "members": [{"member": "HfO2", "note": "Its record lists doubts. With the dopants in the second layer, the O vacancy has ended at or partly at the top face, so the values there include its own segregation.", "r²SCAN+rVV10": -1.41, "r²SCAN": -1.42, "PBEsol": -1.37, "LDA": -1.38}, {"member": "ZrO2", "note": "Its record lists doubts. With the dopants in the second layer, the O vacancy has ended at or partly at the top face, so the values there include its own segregation.", "r²SCAN+rVV10": -1.29, "r²SCAN": -1.29, "PBEsol": -1.25, "LDA": -1.25}, {"member": "Hf0.5Zr0.5O2", "note": "Its record lists doubts. With the dopants in the second layer, the O vacancy has ended at or partly at the top face, so the values there include its own segregation.", "r²SCAN+rVV10": -1.36, "r²SCAN": -1.36, "PBEsol": -1.32, "LDA": -1.32}], "agreement": {"margin": 0.05, "all methods": {"on_each_member's_sign": {"agree": 3, "disagree": 0}, "on_each_pair's_order": {"agree": 2, "disagree": 0, "too_close_to_tell": 1}}, "r²SCAN against r²SCAN+rVV10": {"on_each_member's_sign": {"agree": 3, "disagree": 0}, "on_each_pair's_order": {"agree": 2, "disagree": 0, "too_close_to_tell": 1}, "mean_difference": -0.00333, "mean_absolute_difference_as_percent_of_the_mean_size": 0.2, "mean_absolute_difference_in_changes_between_members_as_percent_of_their_mean_size": 8.3}, "PBEsol against r²SCAN+rVV10": {"on_each_member's_sign": {"agree": 3, "disagree": 0}, "on_each_pair's_order": {"agree": 2, "disagree": 0, "too_close_to_tell": 1}, "mean_difference": 0.04, "mean_absolute_difference_as_percent_of_the_mean_size": 3.0, "mean_absolute_difference_in_changes_between_members_as_percent_of_their_mean_size": 0.0}, "LDA against r²SCAN+rVV10": {"on_each_member's_sign": {"agree": 3, "disagree": 0}, "on_each_pair's_order": {"agree": 2, "disagree": 0, "too_close_to_tell": 1}, "mean_difference": 0.0367, "mean_absolute_difference_as_percent_of_the_mean_size": 2.7, "mean_absolute_difference_in_changes_between_members_as_percent_of_their_mean_size": 8.3}}}]}